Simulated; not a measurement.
{"formula": "YScO3", "space_group": "Ibca", "property": "spin–orbit splittings at the band edges", "method": {"name": "r²SCAN with spin–orbit coupling", "program": "dft", "known_error": "In our tests on 11 semiconductors with no atom heavier than tellurium, r²SCAN's split-off energies were typically 5% under the measured ones (in Carrier and Wei, arXiv:cond-mat/0403409), while its gaps are usually too narrow, and its spin splittings have had only one test against measurement (Sakano et al., arXiv:1205.3005)."}, "notes": ["The bands, and so the gap, were made self-consistent with spin–orbit coupling, with no atom moved.", "The crystal has an inversion, which with time reversal keeps every level twofold, so no band's spins are split.", "Coordinates of k are in the reciprocal axes of the conventional cell.", "The remaining notes are on the crystal's structure and ground state.", "The gap in r²SCAN is typically 20 to 30% too narrow, by our tests."], "caution": "The crystal's structure or ground state is in some doubt; see the notes after the results.", "values": {"r²SCAN_gap_without_the_coupling_eV": 4.54, "r²SCAN_gap_with_the_coupling_eV": 4.53, "valence_top_at": "near k = (0, 0.42, 0)", "conduction_bottom_at": "Γ", "valence_spin_splitting_meV": 0, "valence_spin_splitting_coefficient_α_eV_Å": 0, "conduction_spin_splitting_meV": 0, "conduction_spin_splitting_coefficient_α_eV_Å": 0}, "measured": ["Measured on YScO3 (amorphous): band gap 6.0 eV (film)."], "structure": {"cell": {"a": 10.187, "b": 10.213, "c": 10.293}, "sites": [["Y", "8d", 0.25, 0.0322, 0], ["Y", "8e", 0, 0.25, 0.0361], ["Sc", "8b", 0.25, 0.25, 0.25], ["Sc", "8c", 0.4626, 0, 0.25], ["O", "16f", 0.1098, 0.1505, 0.8744], ["O", "16f", 0.1163, 0.1082, 0.1616], ["O", "16f", 0.1577, 0.1224, 0.6182]], "relaxed_in": "r²SCAN", "starting_structure": "an ordered model of a disordered alloy, made by putting other elements into a structure from the Materials Project or the Crystallography Open Database and relaxing it with the learned potential PET-OMat"}, "ground_state": {"method": "r²SCAN", "program": "dft", "energy_above_hull_meV_per_atom": 38, "magnetic_order": "none"}, "notes_on_the_results": {"notes": ["Without the coupling, neither edge is a threefold level that lies clear of the other bands, so no split-off energy is given.", "The remaining notes are on the crystal's structure and ground state.", "Another structure of this formula, one from the Materials Project in space group Pnma, lies 23 meV per atom below the crystal."]}, "run_times": {"this_property": ["r²SCAN+SOC single point with band energies (40 atoms, 3×3×3 k-mesh, with a search for the band edges over many further k-points): 39 s on 16 vCPUs (AMD EPYC)."]}}